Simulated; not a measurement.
{"formula": "CoNi5Ir6", "space_group": "Immm", "property": "relaxed structure and formation energy", "method": {"name": "r²SCAN", "program": "our DFT code", "known_error": "On magnetic metals in our tests, it missed measured formation enthalpies by 0.08 eV per atom and volumes by 2% on average. Its competing phases and elements may have used any of our builds. Put on one zero, their energies agreed within 0.13 meV per atom in nine of ten, but about one magnetic run in fifty ended in another state."}, "notes": ["A learned potential took the relaxation's first steps, and DFT finished it. No distortion of lower symmetry was looked for, except any that an order of spins or orbitals brings, so the crystal may be unstable against one.", "The values with spin–orbit coupling rest on a further run, with no atom moved and the spins started along c. All the others leave it out. In our tests on six compounds, our DFT code and VASP differed by 0.01 eV per atom on average in the coupling's effect on the formation energy.", "The hull is built from a list of measured and predicted phases of these elements, in the same method. Most of those were relaxed by a learned potential and then loosely by DFT, which in a few left the potential's cell as it was.", "In our tests the cohesive energies of 22 transition metals missed by 0.4 eV per atom on average, and a compound carries its elements' errors in proportion.", "The states at the Fermi level are averaged over about 0.1 eV.", "A label such as Ni1 counts that element's sites, in the structure's order.", "The formation energy is relative to ferromagnetic fcc Co (lower in r²SCAN than its usual form), ferromagnetic fcc Ni and fcc Ir.", "Our list of phases has no other structure of this formula, so none was compared.", "r²SCAN puts the magnetic metals Cr, Fe and Co too low in energy beside many of their compounds, so one that has been made can seem unstable, most of all where that element is among its competing phases. In our tests, the formation energies of CoSb, Co₂P, Zr₂Co, HfCo₂, FeGe, FeSi and Cr₃Si lay about 0.1 to 0.2 eV per atom above measured ones, but those of Pt's alloys with Cr or Fe (CrPt₃, FePt, FePt₃ and Fe₃Pt) lay about as far below.", "r²SCAN can give a metal moments that are too large, or that the real one lacks, and can choose the wrong order."], "values": {"formation_energy_eV_per_atom": 0.053, "energy_above_hull_meV_per_atom": 72, "cohesive_energy_eV_per_atom": 5.84, "band_gap_eV": 0.0, "states_at_fermi_level_per_eV_per_atom": 0.81, "unenhanced_sommerfeld_coefficient_mJ_per_K2_per_mol_of_atoms": 1.91, "density_g_per_cm3": 16.64, "volume_Å3_per_atom": 12.52, "magnetic_order": "ferrimagnetic", "kind_of_order_is_decided_in_this_method": true, "net_moment_μB_per_formula_unit": 1.9, "formation_energy_with_spin_orbit_eV_per_atom": 0.039, "band_gap_with_spin_orbit_eV": 0.0, "states_at_fermi_level_with_spin_orbit_per_eV_per_atom": 0.88, "dimensions_of_bonding": 3, "is_polar": false, "nearest_neighbours_Å": {"Ni–Ir": 2.57, "Co–Ir": 2.59}, "neighbours": {"Co": "8 Ir at 2.59 Å and 4 Ni at 2.65 Å [cuboctahedron]", "Ni1": "8 Ir (4 at 2.57 and 4 at 2.59 Å) and 4 Ni at 2.66 Å [cuboctahedron]", "Ni2": "8 Ir at 2.58 Å and 4 Ni (2 at 2.66 and 2 at 2.67 Å) [cuboctahedron]", "Ni3": "8 Ir at 2.58 Å, 2 Co at 2.65 Å and 2 Ni at 2.67 Å [cuboctahedron]", "Ir1": "6 Ni (2 at 2.57 and 4 at 2.58 Å), 2 Co at 2.59 Å and 4 Ir at 2.67 Å [cuboctahedron]", "Ir2": "7 Ni (6 at 2.58 and 1 at 2.59 Å), 1 Co at 2.59 Å and 4 Ir (2 at 2.65 and 2 at 2.67 Å) [cuboctahedron]"}, "shortest_distances_of_other_pairs_Å": {"Co–Co": 3.76}, "lowest_mixture_of_other_formulas": [{"formula": "NiIr", "space_group": "I4_1/amd", "share_of_atoms": 0.778, "formation_energy_eV_per_atom": -0.021, "structure_is_from": "Alexandria"}, {"formula": "Co3Ni", "space_group": "P6_3/mmc", "share_of_atoms": 0.111, "formation_energy_eV_per_atom": -0.021, "structure_is_from": "the Materials Project"}, {"formula": "Ir", "share_of_atoms": 0.111}], "energy_above_that_mixture_meV_per_atom": 72}, "structure": {"cell": {"a": 3.763, "b": 7.066, "c": 11.297}, "sites": [["Co", "2a", 0, 0, 0], ["Ni", "2d", 0.5, 0, 0.5], ["Ni", "4i", 0, 0, 0.3331], ["Ni", "4j", 0.5, 0, 0.1651], ["Ir", "4h", 0, 0.2485, 0.5], ["Ir", "8l", 0, 0.2507, 0.1675]], "relaxed_in": "r²SCAN", "before_relaxation": {"source": "a calculated one from the Alexandria database", "space_group": "Immm", "cell": {"a": 3.778, "b": 7.163, "c": 11.33}, "sites": [["Co", "2a", 0, 0, 0], ["Ni", "2d", 0.5, 0, 0.5], ["Ni", "4i", 0, 0, 0.3335], ["Ni", "4j", 0.5, 0, 0.1643], ["Ir", "4h", 0, 0.2504, 0.5], ["Ir", "8l", 0, 0.2498, 0.1665]]}}, "run_times": {"relaxation_and_ground_state": ["The learned potential PET-OMat, first guess at the structure, which DFT may not use (12 atoms): 7 s on 4 vCPUs (AMD EPYC).", "Our DFT code, r²SCAN single point (12 atoms, 72 k-points, spin-polarised): 4.3 min on 4 vCPUs (Intel Xeon).", "Our DFT code, r²SCAN relaxation, 4 runs (spin-polarised): from 35 s (12 atoms, 288 k-points, 5 steps) to 77 s (24 atoms, 300 k-points, 4 steps) on 16 vCPUs (Intel Xeon), summing to 3.2 min.", "Our DFT code, r²SCAN single point (12 atoms, 288 k-points, light settings): 16 s on 4 vCPUs (Intel Xeon).", "Our DFT code, r²SCAN single point, 11 runs (spin-polarised): from 11 s (12 atoms, 675 k-points) to 96 s (48 atoms, 72 k-points, light settings) on 16 vCPUs, summing to 6.3 min.", "Our DFT code, r²SCAN single point with band energies (12 atoms, 675 k-points, bands at 263 k-points, spin-polarised): 22 s on 16 vCPUs (AMD EPYC).", "Our DFT code, r²SCAN single point with density of states (12 atoms, 135 k-points, 1,080-point k-mesh for the density of states, spin-polarised): 25 s on 16 vCPUs (Intel Xeon).", "Our DFT code, r²SCAN+SOC single point with density of states (12 atoms, 135 k-points, 1,080-point k-mesh for the density of states): 1.8 min on 16 vCPUs (Intel Xeon).", "Together these used 3.5 vCPU-hours."]}}